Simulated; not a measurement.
{"formula": "C5H6BrClN4", "space_group": "C2/c", "property": "electric field gradients and quadrupole couplings", "method": {"name": "r²SCAN+rVV10", "program": "dft", "known_error": "In our tests on 74 crystals, 83 quadrupole couplings of various elements lay typically 10% from the measured ones, and within 25% four times in five, though small ones can be far off."}, "notes": ["The gradients are for atoms at rest. Vzz is the tensor's principal value of largest size. A coupling is the size of eQVzz/h, for the isotope's tabulated quadrupole moment Q (Stone, IAEA, INDC(NDS)-0833, 2021). A site's number counts its element's sites in the structure's order.", "Our tests had no ²H, and no ¹⁴N in a molecule. Where water or a CH₃, NH₃ or NH₄ group turns, a measured coupling is an average, and can be far smaller.", "The remaining notes are on the crystal's structure and ground state.", "In a crystal of molecules, the gap in r²SCAN+rVV10 was typically 35 to 45% narrower than by G₀W₀ in our tests."], "structure": {"cell": {"a": 9.544, "b": 10.669, "c": 15.008, "beta": 105.15}, "sites": [["C", "8f", 0.1164, 0.0507, 0.3968], ["C", "8f", 0.1164, 0.354, 0.5371], ["C", "8f", 0.189, 0.4153, 0.482], ["C", "8f", 0.1921, 0.3421, 0.6318], ["C", "8f", 0.2186, 0.2461, 0.7827], ["H", "8f", 0.0763, 0.0382, 0.1979], ["H", "8f", 0.0742, 0.0133, 0.5877], ["H", "8f", 0.0482, 0.2225, 0.6613], ["H", "8f", 0.1712, 0.1631, 0.8056], ["H", "8f", 0.1686, 0.2736, 0.2156], ["H", "8f", 0.2164, 0.3232, 0.8302], ["N", "8f", 0.0184, 0.0023, 0.1363], ["N", "8f", 0.1357, 0.2761, 0.6899], ["N", "8f", 0.1776, 0.1046, 0.3355], ["N", "8f", 0.1782, 0.0387, 0.488], ["Br", "8f", 0.0686, 0.2818, 0.0066], ["Cl", "8f", 0.1084, 0.4347, 0.3648]], "relaxed_in": "r²SCAN+rVV10", "starting_structure": "a measured one from the Crystallography Open Database"}, "values": {"sites": {"C1": {"Vzz_1e21_V_per_m2": 2.47, "asymmetry": 0.19}, "C2": {"Vzz_1e21_V_per_m2": 3.47, "asymmetry": 0.16}, "C3": {"Vzz_1e21_V_per_m2": -2.72, "asymmetry": 0.4}, "C4": {"Vzz_1e21_V_per_m2": 2.54, "asymmetry": 0.34}, "C5": {"Vzz_1e21_V_per_m2": 3.22, "asymmetry": 0.1}, "H1": {"Vzz_1e21_V_per_m2": 3.21, "asymmetry": 0.16, "isotope": "2H", "quadrupole_coupling_size_MHz": 0.222, "highest_NQR_line_MHz": 0.175}, "H2": {"Vzz_1e21_V_per_m2": 3.05, "asymmetry": 0.18, "isotope": "2H", "quadrupole_coupling_size_MHz": 0.211, "highest_NQR_line_MHz": 0.168}, "H3": {"Vzz_1e21_V_per_m2": 3.53, "asymmetry": 0.21, "isotope": "2H", "quadrupole_coupling_size_MHz": 0.244, "highest_NQR_line_MHz": 0.195}, "H4": {"Vzz_1e21_V_per_m2": 2.77, "asymmetry": 0.08, "isotope": "2H", "quadrupole_coupling_size_MHz": 0.191, "highest_NQR_line_MHz": 0.147}, "H5": {"Vzz_1e21_V_per_m2": 2.72, "asymmetry": 0.07, "isotope": "2H", "quadrupole_coupling_size_MHz": 0.188, "highest_NQR_line_MHz": 0.145}, "H6": {"Vzz_1e21_V_per_m2": 2.7, "asymmetry": 0.07, "isotope": "2H", "quadrupole_coupling_size_MHz": 0.187, "highest_NQR_line_MHz": 0.143}, "N1": {"Vzz_1e21_V_per_m2": -7.02, "asymmetry": 0.4, "isotope": "14N", "quadrupole_coupling_size_MHz": 3.47, "highest_NQR_line_MHz": 2.95}, "N2": {"Vzz_1e21_V_per_m2": -8.41, "asymmetry": 0.25, "isotope": "14N", "quadrupole_coupling_size_MHz": 4.16, "highest_NQR_line_MHz": 3.38}, "N3": {"Vzz_1e21_V_per_m2": -6.63, "asymmetry": 0.67, "isotope": "14N", "quadrupole_coupling_size_MHz": 3.28, "highest_NQR_line_MHz": 3.0}, "N4": {"Vzz_1e21_V_per_m2": -6.25, "asymmetry": 0.78, "isotope": "14N", "quadrupole_coupling_size_MHz": 3.09, "highest_NQR_line_MHz": 2.92}, "Br": {"Vzz_1e21_V_per_m2": 78.9, "asymmetry": 0.03, "isotope": "79Br", "quadrupole_coupling_size_MHz": 589, "highest_NQR_line_MHz": 294}, "Cl": {"Vzz_1e21_V_per_m2": 34.7, "asymmetry": 0.17, "Vzz_axis": "towards a neighbouring C", "isotope": "35Cl", "quadrupole_coupling_size_MHz": 68.5, "highest_NQR_line_MHz": 34.4}}}, "ground_state": {"method": "r²SCAN+rVV10", "program": "dft", "energy_above_hull_meV_per_atom": 236, "magnetic_order": "none"}, "notes_on_the_results": {"notes": ["By Löwdin's projections, Cl's p orbital along the axis of Vzz holds 1.28 electrons, and the two across it 1.93 each on average. These counts move charge from anions to cations, so they compare only between sites with like neighbours, and to about 0.03 electron. In our tests such counts followed large changes of a gradient, but not always those of about 10%."]}, "run_times": {"this_property": ["r²SCAN+rVV10 single point with electric field gradients (68 atoms, 60 k-points): 16 s on 16 vCPUs (AMD EPYC).", "r²SCAN+rVV10 single point (68 atoms, 60 k-points): 51 s on 16 vCPUs (Intel Xeon).", "Together these used 18 vCPU-minutes."]}}